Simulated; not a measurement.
{"formula": "Ba2ZrW2N6", "space_group": "R-3m", "property": "band gap", "method": {"name": "HSE06, without phonons or spin–orbit coupling, but for the values that name the coupling", "program": "dft", "known_error": "In our tests on 150 semiconductors to which it gave 1 to 4 eV, HSE06 missed the measured gap by 0.3 eV on average, and was up to about 1 eV too narrow in ionic ones."}, "notes": ["The change that spin–orbit coupling makes to the gap is from HSE06 made self-consistent with it.", "Coordinates of k are in the reciprocal axes of the conventional cell."], "structure": {"cell": {"a": 6.132, "c": 18.207}, "sites": [["Ba", "6c", 0, 0, 0.2268], ["Zr", "3a", 0, 0, 0], ["W", "6c", 0, 0, 0.4266], ["N", "18h", 0.1653, 0.8347, 0.0726]], "relaxed_in": "r²SCAN", "starting_structure": "a calculated one from the Alexandria database"}, "values": {"band_gap_eV": 1.76, "gap_type": "indirect", "valence_top_at": "Γ", "conduction_bottom_at": "zone-boundary point k = (0.5, 0, 0.5)", "least_direct_gap_eV": 2.32, "least_direct_gap_at": "zone-boundary point k = (0.5, 0, 0.5)", "band_gap_with_spin_orbit_eV": 1.76, "least_direct_gap_with_spin_orbit_eV": 2.3}, "ground_state": {"method": "r²SCAN", "program": "dft", "energy_above_hull_meV_per_atom": 39, "band_gap_eV": 1.15, "band_gap_with_spin_orbit_eV": 1.14, "magnetic_order": "none"}, "run_times": {"this_property": ["HSE06 single point with band energies, 2 runs (11 atoms): 9 s (25 k-points, bands at 1 k-point) and 32 s (108 k-points, bands at 2 k-points) on 16 vCPUs (AMD EPYC).", "HSE06+SOC single point with band energies (11 atoms, 25 k-points, bands at 1 k-point): 42 s on 16 vCPUs (AMD EPYC).", "Together these used 22 vCPU-minutes."]}}